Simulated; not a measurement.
{"formula": "BaZn2Al4", "space_group": "Cmmm", "property": "optical response and colour of a metal", "method": {"name": "r²SCAN", "program": "dft", "known_error": "In our tests on 21 metals, its reflectance near 633 nm missed the measured one by 4 percentage points in the median, but by 19 to 28 in copper, TiN and AuAl₂, and in an earlier test by 38 in VN."}, "notes": ["The spectrum is that of independent particles, without local fields or spin–orbit coupling. The free electrons' damping isn't calculated, but taken as 0.1 eV. The transitions between bands are smeared by 0.1 eV, and their lifetimes, which would smooth peaks and dips, are left out.", "A reflectance is a flat surface's at normal incidence, and the colour is that of its mirror reflection in daylight. They and ε are means over polarisations. The film is free-standing and has that mean ε, and the sunlight is AM1.5G. The sphere is far smaller than the wavelength, and a value for a range is a mean over photon energy. The dip is the lowest clear local minimum from 390 to 750 nm, and its place is only rough.", "The lowest plasmon is taken as the first energy at which ε₁ rises through zero with an ε₂ under 2, or under 5 if that zero is sharp. The strongest peak of energy loss can lie far higher. Over 8 eV ε₁ often grazes zero, so the plasmon can be many eV wide, and another zero could have counted. Its energy hasn't been tested against measurement."], "values": {"unscreened_plasma_energy_of_free_electrons_eV": 5.87, "least_unscreened_plasma_energy_over_polarisations_eV": 3.9, "polarisation_of_plasmon_and_onset": "along a", "lowest_plasmon_eV": 12.09, "interband_onset_eV": null, "reflectance_percent": {"450 nm": 68, "550 nm": 69, "633 nm": 72, "650 nm": 73}, "permittivity_at_633_nm": {"ε1": -19, "ε2": 25}, "dip_in_reflectance": {"wavelength_nm": 480, "reflectance_percent": 67}, "interband_ε2": {"0.5 eV": 79, "0.75 eV": 40, "1 eV": 37, "1.25 eV": 39, "1.5 eV": 40, "2 eV": 23, "3 eV": 15, "5 eV": 2.8}, "plasmonic_quality_−ε1/ε2_at_633_nm": 0.75, "colour_CIELAB": {"L*": 87, "a*": 1, "b*": 2, "C*": 2}, "sunlight_absorbed_by_an_opaque_piece_percent": 28, "daylight_through_a_10_nm_film_percent": 18, "width_of_hyperbolic_range_eV": 0.0, "absorption_of_a_small_sphere_in_water_um2_per_um3": {"400 to 700 nm": 11, "700 to 1350 nm": 3.0}, "mean_interband_ε2_from_800_to_2500_nm": 43}, "structure": {"cell": {"a": 4.365, "b": 15.158, "c": 4.32}, "sites": [["Ba", "2a", 0, 0, 0], ["Zn", "4j", 0, 0.4092, 0.5], ["Al", "4i", 0, 0.3081, 0], ["Al", "4j", 0, 0.1894, 0.5]], "relaxed_in": "r²SCAN", "starting_structure": "a calculated one from the Alexandria database"}, "ground_state": {"method": "r²SCAN", "program": "dft", "energy_above_hull_meV_per_atom": 55, "magnetic_order": "none"}, "notes_on_the_results": {"notes": ["The free electrons' plasma energy is 5.87 eV (6.8 along a, 3.9 along b and 6.5 along c). The plasmon is given for light polarised along a, where the crystal conducts best. With the transitions between bands, the lowest plasmon lies at 12.09 eV, where that polarisation's ε₁ rises through zero and ε₂, with the free electrons' part, is 0.38.", "For light polarised along a, the ε₂ of the transitions between bands is already over 1 at 0.3 eV, the lowest energy that is looked at, so no onset is given. A clear window, in which it stays under 1 just above the plasmon, is looked for only where the plasmon lies under 5 eV.", "At 633 nm, by axis, ε is −22 + 22i along a, −8.5 + 23i along b and −26 + 30i along c. Depending on the polarisation, it reflects 76% along a, 64% along b and 77% along c, a contrast of 14 points by the unrounded values.", "The absorption of a small sphere of it in water has no strong, clear peak between 0.5 and 5 eV, but rises to 85 μm² per μm³ by 5 eV. The sphere's plasmon needs ε₁ near −3.5 and a small ε₂.", "From 0.61 eV to 1.49 eV, ε₁ is negative for one polarisation and positive for another, and that is the widest of several such stretches. But to count as hyperbolic it has to be larger in size than ε₂ in both, and no such range is 0.05 eV wide. Within that stretch it comes nearest at 0.86 eV, where ε is −71 + 43i along a, 16 + 48i along b and −61 + 36i along c."]}, "run_times": {"this_property": ["r²SCAN single point with independent-particle optics (7 atoms, 400 k-points, 100-point k-mesh for the optics, 71 bands, k·p interpolation between the k-points): 36 s on 4 vCPUs (AMD EPYC)."]}}